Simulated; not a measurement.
{"property": "core-level binding energies and their shifts (XPS)", "surface": "Ge(100)-(2×1), with one OH and one H on each dimer, and every OH on the same side of the row", "species": "HBr (hydrogen bromide), after a reaction on the surface. It is split into Br (with no bond to the surface) and H (bonded to the surface's O). Within the adsorbate 1 Br–H bond opened.", "structure_from": "r²SCAN+rVV10 in our DFT code relaxed it, after a search with a learned potential. That search was for the whole adsorbate and met this product on the way, so other products may lie lower, and the barrier to it wasn't calculated. In that functional it lies at -0.95 eV from the clean slab and the free adsorbate.", "series": ["Core levels of the products of the adsorption of the hydrides of Ge, As, Se and Br on Ge(100)-(2×1), with one OH and one H on each dimer, and every OH on the same side of the row, changing the element", "Core levels of the products of the adsorption of the hydrogen halides on Ge(100)-(2×1), with one OH and one H on each dimer, and every OH on the same side of the row, changing the halogen", "Core levels of the products of the adsorption of HBr on the hydroxylated (100) faces of Si and Ge, changing the share of Ge", "Core levels of the products of the adsorption of HBr on Ge(100), changing how the surface is ended"], "slab": "The slab was cut from the bulk crystal, with 7 atomic layers and an H-capped back. The lowest 2 layers and their H are held. The best arrangements from annealing with the learned potential PET-MAD-S were at most 0.01 eV lower in DFT. Here its cell has 56 Ge, 25 H, 4 O and Br in all, on 1.28 nm², which makes 0.78 of the added species per nm².", "definition": "A binding energy is the energy that takes one electron out of that atom's core shell, with the other electrons relaxed and the nuclei held, as in the main line of an X-ray photoelectron spectrum (XPS). It counts from the clean face's vacuum level, with the substrate's own lines held where they are on the clean face, as spectra are aligned in practice. A measured spectrum counts from the sample's Fermi level, and so lies several eV lower, so it's the distances between the lines here, the substrate's included, that compare with one. A shift is this line less the other, so that a positive one is a higher binding energy. Its initial-state part is the change in the depth of the shell's Kohn–Sham level without a hole, and its final-state part is the rest, which is negative where the hole is better screened. Satellites, multiplets and vibrations are left out.", "method": "Plane-wave PAW DFT in VASP 6.6.1, in r²SCAN, HSE06 and PBEsol, all on that one structure, with a cutoff of 450 eV, real-space projectors, Gaussian smearing of 0.05 eV, a shifted 2×2 mesh, and the Coulomb kernel cut off across the vacuum. The PAW files are Ge_d, H, O and Br_GW. Each energy is the difference of two self-consistent total energies, with and without the hole (ΔSCF). The hole is spherical and has no spin, and the rest of the core is frozen. The runs have no spin. The electron leaves the slab. Our own classical correction turns the thin slab, with a hole in every cell, into a thick solid with one hole. It treats the hole as a charge in a layered dielectric (after Komsa and Pasquarello, Phys. Rev. Lett. 110, 095505, 2013), whose permittivity is the slab's own answer to a field in r²SCAN. With a hole the bands' fillings are held, with few or no empty bands, so VASP's warnings of too few bands and of their order are expected. The energy is minimised until a step gains under 3 meV, or for at most 16 steps (twice, if those still gain over 30), in PBEsol from the ground state's orbitals, and then in each other functional from the last one's. That aims at the state which grows out of the ground state, though where the hole pulls an empty level down, electrons can drift into it. Ge's 3d shell is in the valence, so a hole in its 3p shell stands in for one in 3d. HSE06 took one point of that mesh, plus r²SCAN's change from there to the whole mesh. Charges are Bader's, from critic2, and count the hole's own. They're only a rough guide to a shift, since a hole makes its atom's basin swell, and the border between two atoms of one element moves easily. So a species' gain of Bader electrons overstates what the hole draws from the slab, most of all where its atom is bonded to the surface. A bond here is a distance within about 0.4 Å of the sum of two covalent radii.", "scale": "The calculation gives only differences, so each functional is made to match one measured line of each element, which no shift depends on: Br 3d5/2 at 77.36 eV in HBr gas (as given by Beach, 1985); O 1s at 539.9 eV in H2O gas (as given by Ozaki et al., 2016); Ge 3d5/2 at 36.85 eV in GeH4 gas (our estimate from the unresolved doublet's 36.9 eV in Perry and Jolly, 1973, on a later calibration).", "known_errors": "Our lab check was on bare and ended faces of Si, Ge, diamond and SiC, small organic molecules on Si and Ge, and bare III–V faces. r²SCAN missed 31 measured shifts between two lines of one element in one sample by 0.12 eV on average, or 25% of their mean size (HSE06 by 0.12 eV and PBEsol by 0.14 eV), and by 0.6 at most, and had the right sign in 24 of the 25 of 0.2 eV or more. It missed 6 distances between lines of unlike elements by 0.17 eV on average, or 0.06% (HSE06 by 0.16 eV and PBEsol by 0.24 eV), and by 0.3 at most. In a change of those from one species or surface to another it missed by 0.23 eV, or 25% of the changes' mean size. That met our own marks. It had no case like this one, with such a species on this sort of substrate, so these values' errors may be larger. On the molecules by which we chose the PAW files, r²SCAN's shifts differed on average from those of all-electron PySCF, whose whole core relaxes, by 0.08 eV for Br (3%; 4 molecules; 0.01 eV in the final-state part alone), 0.03 eV for O (2%; 8 molecules; 0.05 eV in the final-state part alone) and 0.04 eV for Ge (1%; 5 molecules; 0.10 eV in the final-state part alone). In tests on a few insulators and semiconductors, a line moved by 0.03 eV on average and 0.16 at most with the holes twice as far apart, at the same coverage (21 holes, in PBEsol); by 0.03 eV on average and 0.10 at most with a thicker slab (9 holes, in PBEsol); by 0.01 eV on average and 0.08 at most with a finer k-mesh (15 holes, in PBEsol); by 0.03 eV on average and 0.13 at most with a cutoff of 600 eV and exact projectors (9 holes, in r²SCAN). No shift of a surface species from a free molecule was checked against measurements, and such a one also has the error of the face's vacuum level. The lines are for this coverage, and include the field of the species in the other cells. In three PBEsol tests outside metals, a quarter of the coverage moved a line by 0.14 to 0.37 eV, or 14 to 27% of the species' change to the vacuum level. A line also depends on its structure: bonds 0.02 Å shorter moved one molecule's Hf 4f by 0.22 eV.", "substrate": {"about": "Its own lines are of a hole on one atom near the clean slab's middle, which is only 6 Å under its outermost atoms, moved by their initial-state shifts to the mean of that element's atoms there.", "binding_energy_eV": {"Ge 3d5/2": {"r²SCAN": 33.84, "HSE06": 33.95, "PBEsol": 33.87}}, "standard_deviation_of_those_atoms'_levels_in_r²SCAN_eV": {"Ge": 0.11}, "electronic_permittivity_in_the_slab's_middle_in_r²SCAN": 14.5, "change_of_the_vacuum_level_from_the_clean_face's_in_r²SCAN_eV": 0.26}, "lines": [{"line": "Br 3d5/2", "atom": "Br1", "which_is": "Br (which has no bond to the surface)", "atoms_like_it_with_itself": 1, "hydrogen_bonds": ["accepted from O, 2.38 Å from the H", "accepted from O, 2.04 Å from the H"], "height_over_the_clean_face's_outermost_heavy_atom_ang": 0.0, "binding_energy_eV": {"r²SCAN": 72.41, "HSE06": 72.39, "PBEsol": 72.51}, "shifts": [{"from": "free HBr's Br bonded to H", "eV": {"r²SCAN": -4.95, "HSE06": -4.97, "PBEsol": -4.85}, "initial-state_part_in_r²SCAN_eV": -1.99, "final-state_part_in_r²SCAN_eV": -2.96}], "in_r²SCAN": {"bader_charge_without_and_with_the_hole_e": [-0.7, 0.03], "species'_gain_of_bader_electrons_with_the_hole": 0.27, "correction_for_the_hole's_images_already_included_eV": 2.52}}, {"line": "O 1s", "atom": "O2", "which_is": "surface O bonded to 2 H and Ge", "atoms_like_it_with_itself": 1, "bond_lengths_ang": {"H": [0.99, 1.02], "Ge": [1.96]}, "hydrogen_bonds": ["donated to O, 1.81 Å from the H", "donated to Br, 2.04 Å from the H"], "height_over_the_clean_face's_outermost_heavy_atom_ang": 0.0, "binding_energy_eV": {"r²SCAN": 538.07, "HSE06": 538.08, "PBEsol": 537.95}, "in_r²SCAN": {"bader_charge_without_and_with_the_hole_e": [-1.34, -0.86], "correction_for_the_hole's_images_already_included_eV": 2.42}}], "agreement_of_the_functionals": {"shifts_whose_sign_they_agree_on": 1, "shifts_whose_sign_they_disagree_on": 0, "their_mean_span": "0.12 eV, or 2% of the shifts' mean size"}, "clean_face's_top_atoms'_binding_energies_in_r²SCAN_eV": ["O bonded to H and Ge, 0.0 Å deep: 536.06"], "structure": {"about": "In Å, with z along the outward normal. The atoms with lines are numbered, and the rest of the species and the slab's nearest atoms follow.", "cell_ang": [[11.313, 0.0, 0.0], [0.0, 11.313, 0.0], [0.0, 0.0, 22.0]], "atoms": ["Br1 0.00 0.00 0.00", "O2 -0.12 -3.02 -0.01", "H -0.95 -3.55 0.07", "H -0.26 -2.02 0.18", "Ge 0.62 -3.15 -1.82", "H 2.33 0.37 0.30", "O -2.19 -4.86 -0.12", "H -3.02 0.49 -0.13", "O 3.28 0.44 0.05", "Ge 1.54 -1.10 -2.78", "H -0.03 3.40 -0.15", "H -2.50 -5.37 0.63", "Ge -1.26 -4.01 -3.09", "Ge 2.43 -4.86 -1.66", "H 2.70 -5.18 -0.19"]}, "run_times": ["the ground state of a slab in VASP, in PBEsol and then r²SCAN, with its answer to a field (86 atoms): 944 s on 16 vCPUs (Intel Xeon).", "the ground state of a slab in VASP, in PBEsol and then r²SCAN and then HSE06 (86 atoms): 2,718 s on 16 vCPUs (AMD EPYC).", "a core hole of a slab in VASP, in PBEsol and then r²SCAN, 2 runs (86 atoms): 546 to 623 s each on 16 vCPUs (AMD EPYC).", "a core hole of a slab in VASP, in PBEsol and then r²SCAN and then HSE06, 2 runs (86 atoms): 1,449 to 1,534 s each on 16 vCPUs (AMD EPYC)."]}